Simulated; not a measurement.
{"material": "amorphous As₂₅Sb₅Se₄₁.₃Te₂₈.₇", "family": "chalcogenide glasses", "design": {"Ge": 0, "As": 25, "Sb": 5, "Si": 0, "Ga": 0, "chalcogens": {"Se": 59, "Te": 41}}, "nominal_atomic_percent": {"As": 25, "Sb": 5, "Se": 41.3, "Te": 28.7}, "method": "One small cell of this glass, which a learned potential quenched from the melt. r²SCAN-D3 in the DFT code relaxed the atoms without spin, in a cell whose volume the potential had set, and HSE06 was run on the result. A gap lies between a cell's highest filled and lowest empty levels at Γ. The gap without tail states leaves about four orbitals per hundred atoms out of each band. The formation energy is from the elements' crystals, with no correction. The quench is many orders of magnitude faster than any real melt's, and the glass has no hydrogen or pores, so a deposited film may be denser or lighter. This composition may crystallise or unmix when it is really melted. In tests r²SCAN-D3 lowered the potential's resting cells by 20 to 75 meV/atom, so the potential's structures are approximate. No glass with Sb and without Ge was compared with measurements. In such selenides this potential has given Sb four Se at 2.72 Å, where measured Ge–Ga–Sb–Se glasses have three at 2.58 Å, so this network may be its artefact.", "check_against_measurements": "None of these values has been checked against measurements.", "atoms_in_the_cell": {"As": 20, "Sb": 4, "Se": 33, "Te": 23}, "shows_crystalline_order": false, "formation_energy_ev_per_atom": 0.008, "r2scan_gap_ev": 0.421, "r2scan_gap_without_tail_states_ev": 1.26, "hse06_gap_ev": 0.712, "hse06_gap_without_tail_states_ev": 1.679, "relaxation": {"converged": true, "steps": 17, "energy_change_ev": -2.11, "largest_force_left_ev_per_angstrom": 0.044}, "structure_from_the_learned_potential": {"cubic_cell_side_angstrom": 13.695, "positions_angstrom": {"As": [[5.626, 7.581, 10.144], [12.96, 8.018, 11.879], [3.892, 3.582, 6.553], [5.082, 10.17, 0.061], [10.401, 1.805, 10.305], [1.083, 5.393, 9.859], [6.215, 4.917, 12.522], [1.337, 12.58, 6.231], [7.824, 13.226, 8.713], [12.702, 4.737, 2.154], [4.577, 11.107, 7.639], [7.368, 3.776, 3.214], [1.595, 5.986, 6.285], [0.854, 1.772, 3.839], [8.561, 9.17, 10.227], [0.519, 1.222, 9.384], [12.423, 10.633, 1.229], [4.584, 12.912, 5.83], [8.483, 11.78, 12.305], [4.534, 1.891, 13.602]], "Sb": [[9.056, 6.433, 4.98], [12.12, 4.375, 12.343], [7.814, 7.817, 1.786], [13.339, 12.417, 11.845]], "Se": [[2.836, 12.127, 4.374], [4.88, 4.157, 0.681], [6.824, 11.464, 1.129], [13.098, 12.836, 8.989], [12.311, 8.458, 6.298], [6.589, 6.658, 3.743], [11.929, 7.087, 9.902], [9.766, 3.898, 11.325], [0.488, 1.191, 11.796], [13.226, 10.319, 3.489], [3.841, 5.702, 5.406], [1.481, 3.69, 7.001], [9.35, 9.522, 12.505], [9.653, 4.255, 3.657], [1.315, 6.735, 11.859], [7.629, 4.99, 6.974], [8.661, 1.785, 8.645], [7.926, 6.84, 10.042], [5.087, 7.053, 12.448], [12.882, 0.018, 3.671], [11.659, 6.723, 13.455], [10.154, 13.033, 13.542], [12.921, 3.526, 4.225], [2.128, 7.023, 8.428], [10.058, 7.989, 2.997], [0.028, 12.577, 0.842], [6.26, 9.901, 10.515], [4.054, 9.377, 2.12], [2.976, 0.433, 7.165], [9.522, 12.178, 10.101], [11.571, 3.084, 0.825], [1.385, 1.892, 1.467], [10.295, 11.7, 1.789]], "Te": [[7.72, 1.269, 2.345], [5.712, 13.618, 10.296], [3.007, 3.652, 10.663], [12.249, 2.905, 8.743], [11.616, 9.317, 8.618], [5.472, 8.98, 6.379], [5.013, 4.285, 8.931], [6.393, 10.59, 3.541], [3.48, 12.233, 13.348], [2.012, 8.136, 1.04], [5.04, 0.846, 2.302], [0.397, 7.917, 3.279], [6.825, 1.424, 12.283], [8.823, 11.337, 5.09], [8.397, 5.469, 0.234], [2.113, 11.121, 11.259], [6.967, 2.932, 5.728], [11.692, 6.007, 6.366], [8.205, 9.296, 6.863], [11.372, 0.882, 5.551], [2.061, 10.363, 7.486], [11.062, 12.176, 6.847], [1.522, 4.436, 1.271]]}}, "structure_relaxed_by_dft": {"cubic_cell_side_angstrom": 13.695, "positions_angstrom": {"As": [[5.544, 7.652, 10.26], [12.819, 7.944, 11.774], [4.124, 3.324, 6.701], [4.946, 10.606, 0.221], [10.364, 1.675, 10.211], [1.171, 5.41, 9.966], [6.178, 5.097, 12.615], [1.338, 12.421, 6.054], [7.623, 13.296, 8.887], [12.631, 4.65, 2.1], [4.591, 11.124, 7.446], [7.486, 4.086, 2.677], [1.524, 5.576, 6.364], [0.87, 1.701, 3.926], [8.489, 9.228, 10.322], [0.365, 1.174, 9.618], [12.202, 10.093, 1.239], [4.588, 13.017, 5.75], [8.385, 11.751, 12.525], [4.513, 1.991, 13.676]], "Sb": [[9.142, 6.478, 4.956], [12.127, 4.025, 12.361], [7.612, 7.985, 1.883], [13.23, 11.889, 11.782]], "Se": [[2.916, 12.48, 4.156], [4.905, 4.274, 0.765], [6.772, 11.739, 1.262], [13.417, 12.732, 8.613], [12.375, 8.935, 6.233], [6.673, 6.68, 3.905], [11.722, 7.133, 9.764], [9.736, 3.669, 11.408], [13.262, 0.824, 11.884], [13.404, 9.914, 3.343], [3.728, 5.251, 5.344], [1.428, 3.412, 7.231], [9.208, 9.471, 12.662], [9.679, 4.238, 3.697], [1.402, 7.14, 11.662], [8.055, 5.039, 7.04], [8.542, 1.825, 8.659], [7.802, 6.868, 10.12], [5.23, 7.306, 12.665], [12.773, 0.106, 3.378], [11.677, 6.486, 13.261], [10.242, 12.871, 13.666], [13.251, 3.7, 4.227], [2.184, 6.822, 8.365], [9.917, 8.15, 2.958], [0.177, 11.662, 0.585], [6.188, 10.012, 10.422], [3.929, 9.854, 2.322], [2.853, 0.125, 7.293], [9.321, 12.166, 10.246], [11.527, 2.874, 0.913], [1.473, 1.872, 1.562], [10.373, 11.614, 1.94]], "Te": [[7.772, 1.483, 2.111], [5.567, 0.004, 10.426], [3.142, 3.725, 10.747], [12.225, 2.815, 8.734], [11.526, 9.414, 8.654], [5.558, 8.986, 6.224], [5.116, 4.296, 8.994], [6.441, 10.609, 3.718], [3.324, 12.643, 13.303], [2.692, 7.901, 1.12], [5.05, 1.205, 2.467], [0.763, 7.608, 3.067], [6.825, 1.406, 12.534], [8.899, 11.41, 5.256], [8.365, 5.442, 0.454], [2.287, 11.66, 10.96], [6.742, 3.36, 5.726], [11.992, 6.493, 5.913], [8.316, 9.209, 6.851], [11.24, 0.813, 5.267], [2.227, 10.104, 7.042], [11.12, 12.623, 7.245], [1.39, 4.371, 1.123]]}}, "run_times": ["a learned potential's quench at 0.5 K/ps in LAMMPS, 4 melts to a run, 4 runs (400 to 401 atoms): 5,746 to 7,289 s each on 4 vCPUs (AMD EPYC).", "a learned potential's quench of 6 small cells in LAMMPS (80 atoms): 158 s on 4 vCPUs (AMD EPYC).", "r²SCAN-D3 relaxation, 6 runs (80 atoms): 323 to 814 s each on 16 vCPUs (AMD EPYC, Intel Xeon).", "r²SCAN-D3 single point, 6 runs (80 atoms): 10 to 43 s each on 16 vCPUs (AMD EPYC, Intel Xeon).", "HSE06 single point, 6 runs (80 atoms): 30 to 77 s each on 16 vCPUs (AMD EPYC, Intel Xeon)."]}